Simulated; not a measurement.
{"formula": "PbC12N4H10Br2", "space_group": "P-1", "property": "point defect", "of": {"defect": "Si on N's site", "site_is_one_of": [["N", "2i", 0.0463, 0.8351, 0.1653], ["N", "2i", 0.4851, 0.5581, 0.4728]]}, "method": {"name": "r²SCAN+rVV10 supercell at one k-point, searched from several starting structures in PBEsol, corrected for its size, and set against HSE06's band edges", "program": "VASP 6.6.1, with our DFT code for the band edges and the permittivity, and pydefect 0.10.1 for the correction", "known_error": "Twenty-four acceptors' levels were 0.26 eV from measured ones on average, and mostly too deep; formation energies were 0.5 eV off for Schottky and Frenkel pairs, nearly all in halides, and a like calculation of neutral oxygen vacancies was 0.8 eV off."}, "notes": ["Charges from +1 to −1 were calculated, in a supercell of 87 atoms whose images lie 10.3 Å apart. There, at one mean-value k-point, away from Γ, VASP relaxed ten defect structures with PBEsol, and then, with r²SCAN+rVV10, the best at each charge that the defect held. A relaxation stops, often at its first step in the second functional, once it is predicted to gain under 4 meV more in the first or 8 meV in the second, and that gain is counted. One that runs out of steps may have up to 50 meV left. The size correction (after Kumagai and Oba) uses a static permittivity of 4.2 to 9.0 by axis.", "Only the nearest neighbours are listed, so longer bonds may be left out."], "caution": "Some of these results are doubtful; see the notes after them.", "values": {"stable_charges": null, "transition_levels": null, "formation_energy_with_fermi_level_at_valence_band_top_eV": null, "formation_energy_with_fermi_level_in_mid_gap_eV": null}, "structure": {"cell": {"a": 4.106, "b": 9.303, "c": 10.614, "alpha": 108.6, "beta": 94.8, "gamma": 91.84}, "sites": [["Pb", "1a", 0, 0, 0], ["C", "2i", 0.0389, 0.4074, 0.8062], ["C", "2i", 0.0929, 0.3061, 0.876], ["C", "2i", 0.1729, 0.6383, 0.3114], ["C", "2i", 0.2418, 0.5304, 0.3823], ["C", "2i", 0.2452, 0.8805, 0.2795], ["C", "2i", 0.3155, 0.7867, 0.3551], ["N", "2i", 0.0463, 0.8351, 0.1653], ["N", "2i", 0.4851, 0.5581, 0.4728], ["H", "2i", 0.088, 0.425, 0.3542], ["H", "2i", 0.1579, 0.5209, 0.8421], ["H", "2i", 0.2541, 0.3376, 0.9684], ["H", "2i", 0.3534, 0.9959, 0.3086], ["H", "2i", 0.4804, 0.8258, 0.446], ["Br", "2i", 0.4489, 0.7902, 0.8299]], "relaxed_in": "r²SCAN+rVV10", "starting_structure": "a measured one from the Crystallography Open Database"}, "ground_state": {"method": "r²SCAN+rVV10", "program": "our DFT code", "energy_above_hull_meV_per_atom": 253, "magnetic_order": "none"}, "notes_on_the_results": {"notes": ["The band edges are HSE06's, by our DFT code, 2.5 eV apart. Aligned by the mean electrostatic potential, HSE06's valence-band top lies 0.35 eV below r²SCAN+rVV10's, and its conduction-band bottom 0.39 eV above r²SCAN+rVV10's, whose gap is 1.76 eV with the supercell's settings. These values leave out spin–orbit coupling, which narrows the ground state's gap by 0.03 eV. Unless it is said below, a deep level stays put while those edges move, so its depth changes by that edge's shift.", "The defect's levels aren't settled, since at a charge of +1 the whole cell rearranged. Started from the same rearrangement, the perfect supercell gains nothing that matters in PBEsol, so the rearrangement is the defect's own, and reaches too far for this cell.", "The study goes on without counting those runs of the defect, so none of the numbers below is settled. As the Fermi level rises through the gap, the defect's charge goes from 0 to −1. (0/−1) lies 1.87 eV above the valence-band top and 0.62 eV below the conduction-band bottom: its hole traps itself on and around one Pb (one with 4 Br, 1 N and 1 Si neighbours). That comes from the closed shell's own orbital, counted from the band edge, which avoids the self-interaction that spreads such a carrier. This level moves with that edge, so HSE06's shift is no part of its depth. In our tests a carrier that spreads this far over its neighbours came out 0.2 to 0.3 eV too deep in a cell of the usual size. A missing state could only deepen the acceptor level.", "At a charge of −1, it has 2 C at 1.80 Å, where N had 2 C at 1.34 Å, and lies 0.6 Å off the site, and one H atom has moved 0.8 Å away from the defect's site. At a charge of 0 the defect has the trapped hole. 26% of its orbital is on one Pb, with 26% on one Si and 13% on one N nearby. The Pb's bond to N, of 2.62 Å, shortens by 0.11 Å, its bond to Si, of 2.77 Å, shortens by 0.03 Å, and its 4 bonds to Br, of 3.03 to 3.07 Å, shorten by between 0.06 and 0.13 Å.", "Formation energy, not settled: 5.47 eV with the Fermi level in mid-gap (5.47 eV at the valence-band top and 4.85 eV at the conduction-band bottom), with chemical potentials, counted from the elements at 0 K, of −3.00 eV for Si and −0.13 eV for N, in equilibrium with elemental C, solid NH₃ from the Materials Project, solid C₃H₆N₆ and solid Si₂N₃H from Alexandria. By these energies the crystal can't form from Br₂, H₂ and N₂ at 1000 K and 1 bar (−1.08 eV for Br, −0.71 eV for H and −1.03 eV for N), so, of the growths that its competing phases allow, the one that needs the least of those gases is taken, whether or not it is the best. These energies put the crystal 253 meV per atom above its competing phases of other formulas, so it is taken as level with them, which narrows the chemical potentials' range or fixes them.", "At a charge of 0 the defect can capture an electron from the conduction-band bottom, which frees 0.62 eV. Its luminescence isn't settled, since its levels aren't, so these numbers are only for information. The atoms then move, by 5.6 amu^½ Å in mass-weighted distance, and give 0.57 eV to phonons, so the emission peaks at 0.06 eV. Of that relaxation, 0.20 eV is the correction for the cell's size, mostly for the ions' polarisation beyond it. The motion and its forces are only those within the cell. By the forces that set off that motion, the phonons' mean energy is 48 meV, and so the Huang–Rhys factor is 12. That makes the band 0.39 eV wide at half its height in the cold, and 0.45 eV at 300 K. The two states' parabolas cross 0.00 eV up, which is the classical barrier to capture without light. Any error in HSE06's gap passes into these energies.", "At a charge of +1 and −1 at least one starting structure didn't settle, or rearranged the whole cell, and is left out. It didn't settle on every site, so a lower one may have been missed. At a charge of +1, r²SCAN+rVV10's own state would be stable. It is left out, since this method can't put a further hole's energy on the same footing as the trapped first one's, so the defect may well turn positive.", "These further numbers aren't settled. A state at a charge of +1 isn't counted, since the whole cell rearranged. If it is counted, then by r²SCAN+rVV10's own states, at +1, 0 and −1, without the trapped one, (+1/−1) lies 0.80 eV below the conduction-band bottom. The formation energy in mid-gap is then 5.19 eV, under the conditions of growth that favour the defect most.", "The remaining notes are on the crystal's structure and ground state.", "Spin–orbit coupling narrows the gap in r²SCAN+rVV10 little, if at all. In our tests on such compounds of Pb, Bi or Po, that gap was typically 20 to 30% narrower than HSE06's, which may itself be too wide."]}, "run_times": {"this_property": ["Our DFT code, r²SCAN single point, 2 runs (29 atoms): 8 s (30 k-points) and 11 s (120 k-points) on 16 vCPUs (AMD EPYC).", "Our DFT code, r²SCAN single point with band energies, 3 runs (29 atoms, 30 k-points): from 6 s (bands at 23 k-points) to 15 s (bands at 15 k-points) on 16 vCPUs, summing to 33 s.", "Our DFT code, HSE06 single point with band energies (29 atoms, 30 k-points, bands at 3 k-points): 6.4 min on 16 vCPUs (Intel Xeon).", "Our DFT code, r²SCAN single point with band energies (29 atoms, 63 k-points, bands at 4 k-points): 8 s on 16 vCPUs (AMD EPYC).", "Our DFT code, r²SCAN DFPT Γ-point phonons, permittivity and Born charges with their ground state (29 atoms, 48 k-points, further k-points of its own for the field's response): 1.9 min on 16 vCPUs (Intel Xeon).", "pydefect, finite-size charge corrections, 38 runs: 2 to 6 s each on 4 vCPUs (AMD EPYC), summing to 2.1 min.", "Its runs, timed or not, include those on the perfect crystal, and any on an element, but not those behind its hull of competing phases."]}}